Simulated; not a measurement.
{"series": "The (-121) twin boundary in monoclinic crystals", "what_changes": "the crystal", "about": "These values are gathered from the members' own records, and the series may have further members that aren't given here. A pair of members is compared in the methods that have both. The methods disagree on it if two put it in opposite orders, each by more than any stated margin, and it's otherwise too close to tell if one is within that margin. Signs are counted likewise. A percentage is null where the mean size is within the margin. Agreement between methods doesn't show that they're right.", "quantities": [{"quantity": "the boundary's energy, in J/m²", "methods_and_checks": ["DFT at 0 K in the DFT code, on the lowest form that a search with potentials found, but for any that was set aside. r²SCAN relaxed it, and HSE06 and PBEsol are single points, scaled to their own bulk volumes. The boundary has the crystal's own composition. The parted faces keep the boundary's repeat, with no larger reconstruction, and may keep part of the boundary. A larger repeat or a further search may find a weaker cut. Too few measurements could be compared to pass or fail our energies of oxides' boundaries. The mean error of r²SCAN was 0.83 J/m² for 2 loosely measured polycrystals, MgO and Al₂O₃ (45% of their size). Two or three ordered boundaries stood for each."], "members": [{"member": "HfO2", "r²SCAN": 1.591, "HSE06": 1.526, "PBEsol": 1.53}, {"member": "ZrO2", "note": "Few or none of the search's random starts led straight to this form, so a lower one may well exist.", "r²SCAN": 1.569, "HSE06": 1.555, "PBEsol": 1.486}], "agreement": {"margin": 0.02, "all methods": {"on_each_member's_sign": {"agree": 2, "disagree": 0}, "on_each_pair's_order": {"agree": 0, "disagree": 1}}, "HSE06 against r²SCAN": {"on_each_member's_sign": {"agree": 2, "disagree": 0}, "on_each_pair's_order": {"agree": 0, "disagree": 1}, "mean_difference": -0.0395, "mean_absolute_difference_as_percent_of_the_mean_size": 2.5, "mean_absolute_difference_in_changes_between_members_as_percent_of_their_mean_size": 231.8}, "PBEsol against r²SCAN": {"on_each_member's_sign": {"agree": 2, "disagree": 0}, "on_each_pair's_order": {"agree": 1, "disagree": 0}, "mean_difference": -0.072, "mean_absolute_difference_as_percent_of_the_mean_size": 4.6, "mean_absolute_difference_in_changes_between_members_as_percent_of_their_mean_size": 100.0}}}, {"quantity": "the work of separation, in J/m²", "methods_and_checks": ["DFT at 0 K in the DFT code, on the lowest form that a search with potentials found, but for any that was set aside. r²SCAN relaxed it, and HSE06 and PBEsol are single points, scaled to their own bulk volumes. The boundary has the crystal's own composition. The parted faces keep the boundary's repeat, with no larger reconstruction, and may keep part of the boundary. A larger repeat or a further search may find a weaker cut. Too few measurements could be compared to pass or fail our energies of oxides' boundaries. The mean error of r²SCAN was 0.83 J/m² for 2 loosely measured polycrystals, MgO and Al₂O₃ (45% of their size). Two or three ordered boundaries stood for each."], "members": [{"member": "HfO2", "r²SCAN": 1.58, "HSE06": 1.36, "PBEsol": 1.44}, {"member": "ZrO2", "note": "Few or none of the search's random starts led straight to this form, so a lower one may well exist.", "r²SCAN": 1.45, "HSE06": 1.22, "PBEsol": 1.36}], "agreement": {"margin": 0.04, "all methods": {"on_each_member's_sign": {"agree": 2, "disagree": 0}, "on_each_pair's_order": {"agree": 1, "disagree": 0}}, "HSE06 against r²SCAN": {"on_each_member's_sign": {"agree": 2, "disagree": 0}, "on_each_pair's_order": {"agree": 1, "disagree": 0}, "mean_difference": -0.225, "mean_absolute_difference_as_percent_of_the_mean_size": 14.9, "mean_absolute_difference_in_changes_between_members_as_percent_of_their_mean_size": 7.7}, "PBEsol against r²SCAN": {"on_each_member's_sign": {"agree": 2, "disagree": 0}, "on_each_pair's_order": {"agree": 1, "disagree": 0}, "mean_difference": -0.115, "mean_absolute_difference_as_percent_of_the_mean_size": 7.6, "mean_absolute_difference_in_changes_between_members_as_percent_of_their_mean_size": 38.5}}}, {"quantity": "the excess volume, in Å³/Å²", "methods_and_checks": ["DFT at 0 K in the DFT code, on the lowest form that a search with potentials found, but for any that was set aside. r²SCAN relaxed it, and HSE06 and PBEsol are single points, scaled to their own bulk volumes. The boundary has the crystal's own composition. The parted faces keep the boundary's repeat, with no larger reconstruction, and may keep part of the boundary. A larger repeat or a further search may find a weaker cut. Too few measurements could be compared to pass or fail our energies of oxides' boundaries. The mean error of r²SCAN was 0.83 J/m² for 2 loosely measured polycrystals, MgO and Al₂O₃ (45% of their size). Two or three ordered boundaries stood for each."], "members": [{"member": "HfO2", "r²SCAN": 0.54}, {"member": "ZrO2", "note": "Few or none of the search's random starts led straight to this form, so a lower one may well exist.", "r²SCAN": 0.29}]}]}